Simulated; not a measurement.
{"formula": "Ti2.25Ta0.75Ge", "space_group": "I-4", "property": "random alloy", "of": {"alloy": "(Ti1-xTax)3Ge", "x": 0.25}, "method": {"name": "r²SCAN on a special quasirandom cell of 64 atoms, at 0 K and without the entropy of mixing", "program": "The DFT code, and icet 4.0 for the arrangement", "known_error": "We have no test on such alloys, and in our tests on eight alloys of two metals, the mixing energy missed the measured or fitted one by 17 meV per atom on average, and by 48 in Cu–Au."}, "notes": ["Ta is spread evenly over 3 kinds of site, though real atoms may prefer one."], "structure": {"cell": {"a": 10.233, "c": 5.133}, "sites": [[{"Ti": 0.75, "Ta": 0.25}, "8g", 0.0266, 0.1428, 0.2278], [{"Ti": 0.75, "Ta": 0.25}, "8g", 0.0813, 0.6068, 0.0355], [{"Ti": 0.75, "Ta": 0.25}, "8g", 0.1839, 0.7155, 0.4921], ["Ge", "8g", 0.0367, 0.209, 0.7227]], "relaxed_in": "r²SCAN", "starting_structure": "one between the relaxed Ti3Ge and Ta3Ge, both begun in the structure of Ti3Ge, which is a calculated one from the Materials Project"}, "values": {"mixing_energy_meV_per_atom": -16.3, "interaction_parameter_eV_per_shared_site": -0.116, "formation_energy_eV_per_atom": -0.459, "net_spin_moment_μB_per_atom": 0.0, "density_g_per_cm3": 7.81, "volume_Å3_per_atom": 16.8, "volume_above_vegards_law_percent": -0.4}, "ground_state": {"method": "r²SCAN", "program": "dft", "energy_above_hull_meV_per_atom": 46}, "notes_on_the_results": {"notes": ["Among measured and predicted phases the hull is of Ti2Ge (P-62m), Ta (P-42_1m) and Ti, and lies 62 meV per atom below the end members in this structure, from which the mixing energy is taken.", "The mixing energy takes the end members on the cell's own k-points, and would be −16.3 meV per atom with them on their usual meshes. In our tests on small cells of metals, the k-points left errors of up to 4 meV per atom in the mixing energy.", "The cell's spins were started in the antiferromagnetic order that was found for Ti3Ge. No other start was tried, so a lower state may exist, and a real alloy's spins may be disordered. The mixing energy is taken from each end member's own lowest state, which for Ta3Ge has no moments.", "The cell ended with next to no moment.", "The structure is the supercell's average, in Ti3Ge's symmetry, and the atoms lie up to 0.06 Å from its sites. A learned potential took the relaxation's first steps, and DFT finished it.", "The formation energy is relative to bcc Ta, ω-Ti (lower in r²SCAN than its usual form) and diamond Ge."]}, "run_times": {"this_property": ["r²SCAN single point, 3 runs (16 atoms): from 20 s (160 k-points, light settings) to 58 s (45 k-points, spin-polarised) on 4 vCPUs (AMD EPYC), summing to 1.8 min.", "r²SCAN single point, 11 runs (16 atoms): from 16 s (160 k-points, spin-polarised, light settings) to 60 s (320 k-points, spin-polarised) on 16 vCPUs, summing to 5.7 min.", "r²SCAN relaxation, 5 runs (16 atoms, spin-polarised): from 36 s (160 k-points, 4 steps) to 3.9 min (320 k-points, 5 steps) on 16 vCPUs (AMD EPYC), summing to 6.7 min.", "r²SCAN single point, 2 runs (16 atoms, 160 k-points, spin-polarised, light settings): 2.7 to 3.3 min each on 16 vCPUs (AMD EPYC).", "r²SCAN single point with band energies (16 atoms, 320 k-points, bands at 309 k-points, spin-polarised): 2.0 min on 16 vCPUs (AMD EPYC).", "The learned potential PET-MAD, first guess at the structure, which DFT may not use (16 atoms): 11 s on 4 vCPUs (AMD EPYC).", "r²SCAN single point, 4 runs (16 atoms): from 18 s (160 k-points, light settings) to 26 s (45 k-points, spin-polarised) on 4 vCPUs (AMD EPYC), summing to 87 s.", "r²SCAN single point, 13 runs: from 12 s (16 atoms, 320 k-points) to 3.5 min (64 atoms, 100 k-points) on 16 vCPUs (AMD EPYC), summing to 11 min.", "r²SCAN relaxation, 4 runs: from 9 s (16 atoms, 45 k-points, 5 steps) to 16 min (64 atoms, 48 k-points, spin-polarised, 5 steps) on 16 vCPUs (AMD EPYC), summing to 32 min.", "r²SCAN single point with band energies (16 atoms, 160 k-points, bands at 166 k-points): 36 s on 16 vCPUs (AMD EPYC).", "The learned potential PET-OMat, relaxations of the shaken end members, with the choice of their supercell (64 atoms): 43 s on 4 vCPUs (AMD EPYC).", "icet and the learned potential PET-OMat, search for a special quasirandom structure, and its relaxation to start DFT from (64 atoms): 29 s on 4 vCPUs (AMD EPYC).", "Together these used 17 vCPU-hours.", "Its runs, timed or not, include those on its pure end members."]}}